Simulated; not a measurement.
{"formula": "C10H10Br2Cl4N2O2U", "space_group": "C2/m", "property": "refractive index and optical absorption", "method": {"name": "r²SCAN with spin–orbit coupling, by independent particles, with the shift that would give HSE06's gap without the coupling, and without excitons, local fields or phonons", "program": "dft", "known_error": "In our tests it missed 15 measured gaps of compounds of Tl, Pb or Bi by 0.4 eV on average, mostly too low, and eight refractive indices were 4% too high."}, "notes": ["Each transition is smeared by 0.1 eV, which limits how well an onset is placed.", "The onsets rest on HSE06's gap, which is too narrow in such crystals, and leave out excitons, which lower a real edge and so take back much of that error, or reverse it. In our two tests, that gap lay 0.3 and 0.4 eV above the measured edge of absorption.", "The remaining notes are on the crystal's structure and ground state.", "In a crystal of molecules, the gap in r²SCAN+rVV10 was typically 35 to 45% narrower than by G₀W₀ in our tests.", "With spin–orbit coupling a gap in r²SCAN+rVV10 is usually too narrow, so it needn't be nearer the real one than the gap without."], "values": {"refractive_index_at_long_wavelengths": 1.73, "electronic_permittivity": 3.01, "refractive_index_at_589_nm": 1.77, "refractive_index_at_589_nm_by_polarisation": {"at 41° from a": 1.6, "along b": 1.78, "at 29° from c": 1.92}, "birefringence_at_long_wavelengths": 0.296, "birefringence_at_589_nm": 0.315, "abbe_number": 28, "onset_of_direct_absorption_at_1_per_μm_eV": 4.23, "onset_above_band_gap_eV": 0.26, "onset_of_direct_absorption_at_10_per_μm_eV": 4.47, "direct_absorption_at_589_nm_per_μm": 0, "efficiency_of_an_ideal_solar_cell_0.5_μm_thick_by_direct_absorption_percent": 0.0}, "structure": {"cell": {"a": 15.488, "b": 8.568, "c": 6.925, "beta": 102.64}, "sites": [["N", "4i", 0.411, 0, 0.3076], ["H", "4i", 0.4402, 0, 0.1882], ["H", "8j", 0.0889, 0.2585, 0.6889], ["H", "8j", 0.1619, 0.2478, 0.3978], ["U", "2a", 0, 0, 0], ["C", "4i", 0.3306, 0, 0.617], ["C", "8j", 0.1074, 0.3622, 0.618], ["C", "8j", 0.1477, 0.3586, 0.4596], ["O", "4i", 0.0332, 0, 0.7695], ["Br", "4i", 0.2685, 0, 0.8207], ["Cl", "4g", 0, 0.3102, 0], ["Cl", "4i", 0.1697, 0, 0.1875]], "relaxed_in": "r²SCAN+rVV10", "starting_structure": "a measured one from the Crystallography Open Database"}, "ground_state": {"method": "r²SCAN+rVV10", "program": "dft", "energy_above_hull_meV_per_atom": 200, "magnetic_order": "none"}, "notes_on_the_results": {"notes": ["Every transition is moved up by 1.53 eV, which without the coupling would make the least direct gap 4.32 eV, as in HSE06. The coupling narrows r²SCAN's least direct gap by 0.29 eV, to 2.50 eV, which the shift makes 4.04 eV. It narrows r²SCAN's band gap by 0.31 eV, and the same change turns the 4.28 eV in HSE06 into 3.97 eV.", "Some polarisation reaches 1 per μm at 4.21 eV, and at 4.81 eV all of them do, a spread of 0.60 eV. The first polarisation lies at 24° from a and the last at 16° from c, 85° apart.", "Up to 11 eV, the mean ε₂, smoothed by 0.1 eV, has 5 peaks, of which the lowest in energy and the most prominent are 0.66 at 4.5 eV, 2.7 at 5.7 eV, 2.0 at 7.8 eV and 1.9 at 9.4 eV.", "The mean indices, the absorption, its onsets and the efficiency are from n and k averaged over the three principal polarisations, whose permittivities are the eigenvalues of the complex tensor. The electronic permittivity is the mean of those eigenvalues in the static limit, and so needn't be the mean index squared.", "Without the coupling, by the same functional and shift, absorption would reach 1 per μm at 4.52 eV, which is 0.24 eV above its band gap of 4.28 eV; the spread between polarisations would be 0.42 eV; the index at 589 nm would be 1.79; the Abbe number would be 28.7; a film's efficiency would be 0.0%.", "Local fields, which are strong in a molecule or a molecular ion, would lower the index most along its bonds, and can halve the birefringence, though they hardly changed a carbonate's. With an empty 5f shell, the real absorption can begin far under HSE06's gap. UO₃'s begins about 1 eV under it (Wei et al., Chem. Sci. 16, 6744, 2025), and uranyl salts absorb from 2.5 eV (Skrodzki et al., Sci. Rep. 8, 11629, 2018), though our HSE06 gives UO₂F₂ a gap of 5.0 eV. r²SCAN misplaces the f levels of uranium, so the transitions from or to them are unreliable.", "A uranyl group also absorbs light from about 2.5 eV (Skrodzki et al., 2018, Sci. Rep. 8, 11629), by an excitation within the group, which a band gap leaves out."]}, "run_times": {"this_property": ["r²SCAN single point (31 atoms, 24 k-points): 15 s on 4 vCPUs (Intel Xeon).", "r²SCAN single point (31 atoms, 96 k-points): 10 s on 16 vCPUs (AMD EPYC).", "r²SCAN single point with band energies, 2 runs (31 atoms, 24 k-points): 9 s (bands at 42 k-points) and 19 s (bands at 65 k-points) on 16 vCPUs.", "HSE06 single point with band energies (31 atoms, 30 k-points, bands at 4 k-points): 3.6 min on 16 vCPUs (AMD EPYC).", "r²SCAN+SOC single point with band energies (31 atoms, 24 k-points, with a search for the band edges over many further k-points): 15 s on 16 vCPUs (AMD EPYC).", "r²SCAN+SOC single point with independent-particle optics (31 atoms, 64 k-points, 512-point k-mesh for the optics, 214 empty bands): 32 min on 16 vCPUs (AMD EPYC).", "r²SCAN single point with independent-particle optics, 2 runs (31 atoms, 171 bands): 23 s (48 k-points, k·p interpolation between the k-points) and 39 s (64 k-points, 512-point k-mesh for the optics) on 16 vCPUs (AMD EPYC).", "Together these used 10 vCPU-hours."]}}